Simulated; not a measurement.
{"film": "amorphous In–Ga oxide (In:Ga = 1:1)", "defect": "one Cl in place of an O", "series": "Cl atoms in place of O in amorphous In–Ga oxide (In:Ga = 1:1), from site to site", "method": "Plane-wave PAW DFT in our DFT code, at the one k-point (¼, ¼, ¼) and at the film's own fixed lattice. r²SCAN found the structures, with the middle of a smooth cutoff at 330 eV in the searches and then at 540 eV. HSE06, DD-PBE0 and HISS are single points at those structures, at 510 eV. DD-PBE0 has 1/ε∞ = 0.275 of exact exchange, by the film's calculated ε∞, and HISS is a double range-separated hybrid. An even number of electrons was relaxed without spin, and then tested for a lower magnetic state in r²SCAN, but not in the hybrids. \"HSE06, relaxed\" is no single point, but has each structure converged again in HSE06. At each charge DFT relaxed starting structures about the site. Where a first round of those gave a form of the wanted sort, with an even number of electrons, a learned potential proposed more. The lowest form of that sort was taken, which needn't be the lowest in the cell. Where hops were searched, it then settled, step by step, into any lower minimum that it reaches with its charge kept, either over less than 0.2 eV or, if that minimum is no hop away, by a way no higher than its lowest hop. The film wasn't annealed about it. At +1 it's the ion Cl⁻ at the chosen O's site, or within 2.5 Å of it. At −1, r²SCAN searched for a form that traps two further electrons on metals, of which one lies within 4.2 Å of that site or of the ion. Where there is none, or the level (+1/−1) lies over the conduction edge, it's a shallow donor as far as this search shows, and any such trap is at most metastable. Its starts had the ion at or beside its site, so that form and level are for an ion that has had no time to diffuse away. Parting into a neutral vacancy and a distant ion is often lower, and is estimated apart, where both were calculated. That adds the vacancy's formation energy to that of the added ion that is its cell's lowest in r²SCAN, with no interaction or barrier. Charge 0 wasn't searched, since all three traps of one electron that we tested gave it to the band in a larger cell. A formation energy has the Fermi level at the same method's conduction edge, counts Cl from ½Cl₂ and O from ½O₂ at rest, and has Kumagai and Oba's correction for a charge's images. A level (q/q′) is the Fermi level at which those charges' lowest forms tie. Unless they say otherwise, levels are counted from the same method's conduction edge in the perfect cell, with its atoms at rest, so a positive one is in the band. The valence edge is that cell's highest filled level, and a level under it means that the holes would rather be in the band. Two charges' forms may lie at different places, and what is calculated from both then includes the energy of that move. The edges are from a 2×2×2 mesh through Γ. Electrons that spread over more than a quarter of the atoms are the band's, and give no value. Atoms' charges and spins, lengths and harmonic wavenumbers are r²SCAN's, the last with all but the defect's own atoms held. A free energy adds the ideal gases, those atoms' modes and an O₂'s spin states, less the chosen O's three modes for each O of the film that those atoms include or replace, and no other change in the film's vibrations or edges. To see whether the glass itself had relaxed, each of r²SCAN's forms was undone and relaxed, which can miss a gain. A form one hop away wasn't, and may include one. It's the end of a hop that was recorded, and others may end lower. In, Ga and Zn count as bonded to O, F or N within 2.65, 2.35 and 2.5 Å, and to Cl within 0.35 more. Two anions are bonded within 2.1 Å, or 2.3 with Cl. A metal's count of O leaves out an added O₂. Its bond to O is broken or made if it passes that length by 0.15 Å on both sides. Coordinates are in Å from the middle of the defect's anions, or from the O that has most of a lone hole, as are a form's distances to the chosen site and to other forms. The film's change leaves out any atom that is added or taken out, with its bonds.", "film's_making": "The film is modelled by 8 cubic, periodic and stoichiometric cells of 180 atoms, with no surface and no hydrogen of their own. A learned potential cooled each from a melt, at 10 K/ps from 1,900 to 700 K, at no pressure. r²SCAN relaxed the cells to zero pressure, though a cube keeps a shear stress of about 1 GPa, and aged them: it put a vacancy (neutral, and +2) or a proton at each O, or a hydride beside each metal atom, relaxed, undid that and relaxed again, and kept any form that was over 0.04 eV lower with no O–O or metal–metal bond. A wider search can still find lower ones. A sputtered or ALD film isn't made so, and its structure may differ.", "known_errors": "At 30 sites of ten such defects in three compositions, r²SCAN's search was repeated with up to twice the starts and other random shakes. Of their 55 forms, 51 kept their energy within 0.05 eV. The other four differed by 0.3 to 0.5 eV (20 to 35% of r²SCAN's mean gap), two each way, so a search can miss a lower form. The two that fell were among the five traps beside F or Cl, so the level (+1/−1) may well be too high, there by 0.15 eV. In cells four times as large, relaxed again in r²SCAN at the lower cutoff and with no new search, 55 formation energies moved by 0.13 eV, and 39 levels by 0.12 (root mean squares; both about 9% of that gap). Those of charged added O, of two holes and of two trapped electrons moved by up to 0.5. At the same structures, 16 r²SCAN levels differed in VASP by 0.04 eV, and 47 formation energies by 0.08 (root mean squares; 3 and 6% of that gap). At 15 sites this defect's formation energy at +1 was higher there, by 0.13 eV (9%) on average, for a reason that we haven't traced. From each method's conduction edge, 27 two-electron levels of added O, and of N, F or Cl in an O's place, lay on average 0.60 eV higher in r²SCAN than in the RPA with G₀W₀'s edge, and 0.42 higher in HSE06 (20 and 14% of G₀W₀'s gap). DD-PBE0's and HISS's differed from the RPA's by 2 and 4% of it (root mean squares).", "lab_check": "No energy or level of this defect in an amorphous film was compared with a measurement, so those and their trends with composition are unchecked. In crystals, the enthalpies of making ZnCl₂, GaCl₃ and InCl₃ from their metals' oxides and Cl₂, with O₂ given off, were compared with measured ones, at 298 K and with r²SCAN's harmonic modes. HSE06's were 0.06 eV off for each Cl (a root mean square; 25% of these small enthalpies), within our bar of 0.2 eV, r²SCAN's 28%, DD-PBE0's 24% and HISS's 9%. HSE06's changes between metals were off by 12% of the measured changes, within our bar of 50%. None has dispersion, which would lower these open crystals, so errors may cancel there. HSE06's gap of amorphous InGaZnO₄ is 21% under measured ones, and DD-PBE0's and HISS's are 8 to 9% over.", "cell": {"atoms": "In36 Ga36 O108", "side_Å": 13.21, "film's_density_g/cm³": 6.02}, "site": "cell 2, site 133 (InGa2), an O that was chosen at random, apart from its cell's others", "that_O_in_the_perfect_film": {"its_metals_(and_how_many_O_each_has)": "Ga at 1.88 Å (4 O), Ga at 1.90 Å (5 O), In at 2.18 Å (6 O)", "Bader_charge_e": -1.31, "electron's_potential_energy_over_the_mean_at_O_eV": -0.36, "atoms_within_3.5_Å_of_it_xyz": "O 0.00 0.00 0.00; Ga -0.21 -1.85 0.29; Ga 0.57 0.70 -1.66; In -1.28 1.66 0.58; O -1.16 1.68 -1.71; O 1.55 -2.36 0.05; O 2.19 -0.41 -1.75; O -1.11 -2.15 1.82; O 0.18 2.23 2.15; O -3.06 0.55 -0.12; O 1.40 2.44 -1.49; Ga 3.00 -1.26 -0.15; In 1.98 1.21 2.34; O -0.56 -3.13 -1.11"}, "cell's_gap_eV": {"r²SCAN": 1.57, "HSE06": 2.59, "DD-PBE0": 3.52, "HISS": 3.54, "HSE06, relaxed": 2.65}, "calculated_static_permittivity_in_the_correction": 12.9, "charges": [{"charge": "+1", "starting_structures": "24", "it_is": "a chloride ion", "its_anions": [{"atom": "Cl", "its_metals_(and_how_many_O_each_has)": "In at 2.50 Å (5 O), Ga at 2.50 Å (3 O), Ga at 2.53 Å (4 O), In at 2.82 Å (5 O)", "Bader_charge_e": -0.65}], "from_the_chosen_site_Å": 0.55, "film's_change": {"furthest_move": "O by 0.66 Å", "move_over_0.5_Å": "2 O and 1 Ga", "bonds_broken": "1 In–O", "bonds_made": "1 In–O and 2 Ga–O"}, "atoms_within_3.5_Å_xyz": "Cl 0.00 0.00 0.00; In -1.62 1.90 0.06; Ga -0.41 -2.46 -0.01; Ga 0.41 0.82 -2.36; In 1.68 1.25 1.88; O 1.33 -2.43 -0.54; O -1.32 1.53 -2.14; O 1.91 -0.36 -2.24; O -0.13 2.45 1.72; O -1.40 -2.28 1.42; Ga 2.77 -1.25 -0.61; O 2.94 -0.29 1.09; O -1.79 0.30 2.63; O -3.28 0.51 -0.59; O 1.13 2.54 -2.02", "its_own_atoms'_wavenumbers_cm⁻¹": [300, 198, 169], "formation_energy_eV": {"r²SCAN": 2.06, "HSE06": 2.43, "DD-PBE0": 2.84, "HISS": 3.04, "HSE06, relaxed": 2.45}, "of_which_the_images'_correction_in_r²SCAN_eV": 0.08, "to_add_for_a_free_energy_eV": {"against": "1 bar of Cl₂ and 0.2 bar of O₂", "100 °C": -0.04}}, {"charge": "−1", "starting_structures": "42, of which 28 shared their charge with a band, or had no bond to hold it", "it_is": "a chloride ion, with two electrons trapped near it", "its_anions": [{"atom": "Cl", "its_metals_(and_how_many_O_each_has)": "In at 2.45 Å (5 O), In at 2.47 Å (5 O), Ga at 2.67 Å (3 O), Ga at 2.67 Å (3 O)", "Bader_charge_e": -0.64}], "trapped_electrons": {"of_the_highest_filled_level": "Ga with 3 O has 23% (and gains 0.74 e), Ga with 3 O has 17% (and gains 0.49 e)", "closest_of_those_metals": "Ga–Ga at 2.51 Å, against 3.31 in the perfect film"}, "from_the_chosen_site_Å": 1.07, "film's_change": {"furthest_move": "Ga by 0.95 Å", "move_over_0.5_Å": "1 Ga and 3 O", "bonds_broken": "2 In–O and 1 Ga–O", "bonds_made": "2 In–O"}, "atoms_within_3.5_Å_xyz": "Cl 0.00 0.00 0.00; In -2.01 1.40 -0.14; In 1.43 1.10 1.69; Ga -0.97 -2.30 -0.94; Ga -0.54 -0.44 -2.58; O 2.68 -0.51 0.77; O -0.42 2.34 1.61; Ga 2.33 -1.61 -0.94; O 0.89 -2.76 -0.84; O 1.46 -0.82 -2.58; O -1.74 -2.45 0.75; O -2.21 0.15 2.22; O -1.67 1.08 -2.43; O 0.29 -0.11 3.20; O 1.01 2.22 -2.26; In -1.20 -1.74 2.76", "its_own_atoms'_wavenumbers_cm⁻¹": [309, 283, 124], "trapped_electrons'_Kohn–Sham_level_from_the_conduction_edge_eV": {"r²SCAN": -0.56, "HSE06": -1.19, "DD-PBE0": -2.05, "HISS": -1.81, "HSE06, relaxed": -1.31}, "formation_energy_eV": {"r²SCAN": 4.12, "HSE06": 4.01, "DD-PBE0": 3.61, "HISS": 3.8, "HSE06, relaxed": 3.96}, "of_which_the_images'_correction_in_r²SCAN_eV": 0.12, "to_add_for_a_free_energy_eV": {"against": "1 bar of Cl₂ and 0.2 bar of O₂", "100 °C": -0.03}}], "between_the_charges'_forms_in_r²SCAN_Å": {"+1 and −1": 0.6}, "levels_from_the_conduction_edge_eV": {"(+1/−1)": {"r²SCAN": 1.03, "HSE06": 0.79, "DD-PBE0": 0.39, "HISS": 0.38, "HSE06, relaxed": 0.75}}, "stablest_of_these_charges_at_the_conduction_edge,_before_any_hop": {"r²SCAN": "+1", "HSE06": "+1", "DD-PBE0": "+1", "HISS": "+1", "HSE06, relaxed": "+1"}, "those_methods_agree_on_it": true, "notes": ["At charge +1, this is the form into which it settled while its hops were searched, 0.04 eV under the first search's lowest in r²SCAN. ", "In r²SCAN, HSE06, DD-PBE0, HISS and relaxed HSE06 it's a shallow donor here, unless the ion can leave its site behind, and this form at −1 is at most metastable."], "note_on_the_runs": "A run of rough relaxations has up to four, with the time of all and the steps of the longest.", "run_times": ["rough r²SCAN relaxations of a search, in our DFT code, 30 runs (180 atoms): 106 to 2,876 s each on 4 vCPUs (AMD EPYC, Intel Xeon).", "relaxations with a learned potential, and not DFT (180 atoms): 10 s on one shared H100.", "r²SCAN relaxation and single point, in our DFT code, 5 runs (180 atoms): 187 to 344 s each on 8 vCPUs (AMD EPYC, Intel Xeon).", "single points in HSE06, DD-PBE0, HISS, with the search for lower states, in our DFT code, 2 runs (180 atoms): 55 to 64 s each on one H100.", "HSE06 relaxation and single point, in our DFT code, 2 runs (180 atoms): 35 to 38 s each on one H100.", "r²SCAN force constants by finite differences, in our DFT code, 4 runs (180 atoms): 269 to 643 s each on 8 vCPUs (AMD EPYC, Intel Xeon).", "the molecule Cl₂ in each method, with its modes, in our DFT code (2 atoms): 314 s on 8 vCPUs (Intel Xeon).", "the molecule O₂ in each method, in our DFT code (2 atoms): 256 s on 8 vCPUs (AMD EPYC).", "single points in HSE06, DD-PBE0, HISS, with the search for lower states, in our DFT code (180 atoms): 783 s on 16 vCPUs (AMD EPYC).", "HSE06 relaxation and single point, in our DFT code (180 atoms): 988 s on 16 vCPUs (Intel Xeon).", "rough r²SCAN relaxations of a search, in our DFT code (180 atoms): 43 s on 8 vCPUs (AMD EPYC).", "single points in HSE06, DD-PBE0, HISS, with the search for lower states, in our DFT code (180 atoms): 56 s on one H200.", "HSE06 relaxation and single point, in our DFT code (180 atoms): 21 s on one H200.", "single points in r²SCAN, HSE06, DD-PBE0, HISS, with the search for lower states, in our DFT code (180 atoms): 158 s on one H200.", "single points in HSE06, with the search for lower states, in our DFT code (180 atoms): 37 s on one H200."]}